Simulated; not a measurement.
{"formula": "La4PSe3", "space_group": "Cmmm", "property": "Bader charges", "method": {"name": "r²SCAN+rVV10, with Bader's analysis of the density", "program": "our DFT code", "known_error": "In our tests on over 100 crystals, our DFT code's and VASP's mean charges of an element differed by 0.01 e in the median, and by about 0.3 e at most, in perchlorates, where our DFT code's match a calculation with all the electrons."}, "notes": ["A Bader charge is not an oxidation state: in a salt it's usually smaller, and in an alloy it also counts how the atoms share the space.", "Our own script averages the atoms' charges, and gives any maximum of the density on a bond between two like atoms of a non-metal or metalloid to those atoms.", "Electrons between the atoms, as in an electride, count as an atom's unless the density has a maximum there."], "values": {"mean_charges_e": {"La": 1.59, "P": -1.92, "Se": -1.47}, "mean_basin_volumes_Å3": {"La": 23.2, "P": 32.0, "Se": 33.1}}, "structure": {"cell": {"a": 8.618, "b": 12.162, "c": 4.277}, "sites": [["La", "4g", 0.2636, 0, 0], ["La", "4j", 0, 0.2581, 0.5], ["P", "2c", 0.5, 0, 0.5], ["Se", "2d", 0, 0, 0.5], ["Se", "4e", 0.25, 0.25, 0]], "relaxed_in": "r²SCAN+rVV10", "starting_structure": "a calculated one from the Open Quantum Materials Database"}, "ground_state": {"method": "r²SCAN+rVV10", "program": "our DFT code", "energy_above_hull_meV_per_atom": 2, "magnetic_order": "none"}, "run_times": {"this_property": ["Our DFT code, r²SCAN+rVV10 single point with Bader charges (8 atoms, 384 k-points): 42 s on 4 vCPUs (AMD EPYC)."]}}